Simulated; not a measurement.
{"formula": "Mg15In", "space_group": "P-6m2", "property": "plasma frequency and Fermi velocity", "method": {"name": "r²SCAN", "program": "The DFT code and BoltzTraP2 26.3.1", "known_error": "In our tests on 28 metals, its plasma frequencies missed the measured ones by 13% in the median and were mostly too high, most of all in the magnets Fe and FeSn, at 1.7 and 2.6 times the measured."}, "notes": ["BoltzTraP2 interpolated the bands from 2366 irreducible k-points. The sums over the Fermi surface are at 300 K, without spin–orbit coupling. The plasma frequency is Drude's, unscreened. All electrons are taken to have one mean free path λ, which isn't calculated. Correlations that make electrons heavier are left out."], "structure": {"cell": {"a": 6.36, "c": 10.282}, "sites": [["Mg", "1a", 0, 0, 0], ["Mg", "2h", "1/3", "2/3", 0.2484], ["Mg", "3j", 0.5005, 0.4995, 0], ["Mg", "3k", 0.4989, 0.5011, 0.5], ["Mg", "6n", 0.8329, 0.1671, 0.2506], ["In", "1b", 0, 0, 0.5]], "relaxed_in": "r²SCAN", "starting_structure": "a calculated one, made by putting other elements into a structure from the Materials Project or the Crystallography Open Database and relaxing it with the learned potential PET-OMat"}, "values": {"plasma_frequency_eV": 5.9, "rms_fermi_velocity_1e5_m_per_s": 9.04, "resistivity_times_mean_free_path_1e-16_ohm_m2": 13.6, "lowest_plasma_frequency_eV": 5.86, "highest_plasma_frequency_eV": 5.92, "resistivity_times_mean_free_path_along_best_axis_1e-16_ohm_m2": 13.4, "resistivity_times_mean_free_path_along_worst_axis_1e-16_ohm_m2": 13.9}, "ground_state": {"method": "r²SCAN", "program": "dft", "energy_above_hull_meV_per_atom": 3, "magnetic_order": "none"}, "notes_on_the_results": {"notes": ["The plasma frequency is 5.92 eV in the ab plane and 5.86 along c, with a root mean square of 5.90. On their own k-mesh, these sums have 0.37 states per eV and atom at the Fermi level.", "The resistivity times λ is 13.4 × 10⁻¹⁶ Ω m² in the ab plane and 13.9 along c, with a harmonic mean of 13.6."]}, "run_times": {"this_property": ["r²SCAN single point with band energies, 12 runs (16 atoms, 144 k-points): from 9 s (bands at 30 k-points) to 80 s (bands at 1,183 k-points) on 16 vCPUs (AMD EPYC), summing to 8.6 min.", "BoltzTraP2, band interpolation and Boltzmann transport, 6 runs (16 atoms): from 9 s (10 bands, 30 irreducible k-points) to 56 s (11 bands, 2,366 irreducible k-points) on 4 vCPUs (AMD EPYC), summing to 2.0 min.", "Together these used 2.4 vCPU-hours."]}}